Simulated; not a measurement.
{"formula": "BaAu4Si", "space_group": "Cmcm", "property": "plasma frequency and Fermi velocity", "method": {"name": "r²SCAN", "program": "The DFT code and BoltzTraP2 26.3.1", "known_error": "In our tests on 28 metals, its plasma frequencies missed the measured ones by 13% in the median and were mostly too high, most of all in the magnets Fe and FeSn, at 1.7 and 2.6 times the measured."}, "notes": ["BoltzTraP2 interpolated the bands from 2380 irreducible k-points. The sums over the Fermi surface are at 300 K, without spin–orbit coupling. The plasma frequency is Drude's, unscreened. All electrons are taken to have one mean free path λ, which isn't calculated. Correlations that make electrons heavier are left out."], "values": {"plasma_frequency_eV": 3.52, "rms_fermi_velocity_1e5_m_per_s": 5.92, "resistivity_times_mean_free_path_1e-16_ohm_m2": 25.7, "lowest_plasma_frequency_eV": 3.13, "highest_plasma_frequency_eV": 3.98, "resistivity_times_mean_free_path_along_best_axis_1e-16_ohm_m2": 20.7, "resistivity_times_mean_free_path_along_worst_axis_1e-16_ohm_m2": 34.0}, "structure": {"cell": {"a": 4.635, "b": 20.242, "c": 5.793}, "sites": [["Ba", "4c", 0, 0.3771, 0.25], ["Au", "4a", 0, 0, 0], ["Au", "4c", 0, 0.5543, 0.25], ["Au", "8f", 0, 0.2091, 0.0029], ["Si", "4c", 0, 0.1065, 0.25]], "relaxed_in": "r²SCAN", "starting_structure": "a calculated one from the Alexandria database"}, "ground_state": {"method": "r²SCAN", "program": "dft", "energy_above_hull_meV_per_atom": 95, "magnetic_order": "none"}, "notes_on_the_results": {"notes": ["The plasma frequency is 3.98 eV along a, 3.40 along c and 3.13 along b, with a root mean square of 3.52. On their own k-mesh, these sums have 0.31 states per eV and atom at the Fermi level.", "The resistivity times λ is 20.7 × 10⁻¹⁶ Ω m² along a, 25.7 along c and 34.0 along b, with a harmonic mean of 25.7."]}, "run_times": {"this_property": ["r²SCAN single point with band energies, 12 runs (12 atoms, 160 k-points): from 14 s (bands at 362 k-points) to 54 s (bands at 793 k-points) on 16 vCPUs, summing to 5.2 min.", "BoltzTraP2, band interpolation and Boltzmann transport, 5 runs (12 atoms, 6 bands): from 6 s (56 irreducible k-points) to 33 s (2,380 irreducible k-points) on 4 vCPUs (Intel Xeon), summing to 63 s.", "Together these used 88 vCPU-minutes."]}}